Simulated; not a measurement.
{"formula": "Ga7Al", "space_group": "Fm-3m", "property": "relaxed structure and formation energy", "method": {"name": "r²SCAN", "program": "dft", "known_error": "On alloys and other crystals with few anions or none in our tests, it missed measured formation enthalpies by 0.05 eV per atom and volumes by 1.5% on average. Its competing phases and elements may have used any of our builds. Put on one zero, their energies agreed within 0.13 meV per atom in nine of ten, but about one magnetic run in fifty ended in another state."}, "notes": ["A learned potential took the relaxation's first steps, and DFT finished it. No distortion of lower symmetry was looked for, except any that an order of spins or orbitals brings, so the crystal may be unstable against one.", "The hull is built from a list of measured and predicted phases of these elements, in the same method. Most of those were relaxed by a learned potential and then loosely by DFT, which in a few left the potential's cell as it was.", "The states at the Fermi level are averaged over about 0.1 eV.", "A label such as Ga1 counts that element's sites, in the structure's order.", "The formation energy is relative to α-Ga and fcc Al.", "Our list of phases has no other structure of this formula, so none was compared."], "caution": "Some of these results are doubtful; see the notes after them.", "structure": {"cell": {"a": 8.245}, "sites": [["Ga", "4a", 0, 0, 0], ["Ga", "24d", 0, 0.25, 0.25], ["Al", "4b", 0.5, 0.5, 0.5]], "relaxed_in": "r²SCAN", "before_relaxation": {"source": "a calculated one from the Alexandria database", "space_group": "Fm-3m", "cell": {"a": 8.411}, "sites": [["Ga", "4a", 0, 0, 0], ["Ga", "24d", 0, 0.25, 0.25], ["Al", "4b", 0.5, 0.5, 0.5]]}}, "values": {"formation_energy_eV_per_atom": 0.14, "energy_above_hull_meV_per_atom": 140, "cohesive_energy_eV_per_atom": 2.79, "band_gap_eV": 0.0, "states_at_fermi_level_per_eV_per_atom": 0.42, "unenhanced_sommerfeld_coefficient_mJ_per_K2_per_mol_of_atoms": 0.98, "density_g_per_cm3": 6.1, "volume_Å3_per_atom": 17.52, "magnetic_order": "none", "dimensions_of_bonding": 3, "is_polar": false, "nearest_neighbours_Å": {"Ga–Al": 2.92, "Ga–Ga": 2.92}, "neighbours": {"Ga1": "12 Ga at 2.92 Å [cuboctahedron]", "Ga2": "10 Ga at 2.92 Å and 2 Al at 2.92 Å [cuboctahedron]", "Al": "12 Ga at 2.92 Å [cuboctahedron]"}, "lowest_mixture_of_other_formulas": [{"formula": "Ga", "share_of_atoms": 0.875}, {"formula": "Al", "share_of_atoms": 0.125}], "energy_above_that_mixture_meV_per_atom": 140}, "notes_on_the_results": {"notes": ["In a separate calculation of its elastic constants at 0 K, a strain lowered the structure's energy, so it came out mechanically unstable. These values are for it undistorted.", "The relaxed crystal is itself among the listed phases, one from Alexandria.", "No moments survive from a start with parallel spins."]}, "run_times": {"relaxation_and_ground_state": ["The learned potential PET-MAD, first guess at the structure, which DFT may not use (8 atoms): 12 s on 4 vCPUs (AMD EPYC).", "r²SCAN single point, 3 runs (8 atoms): from 4 s (6×6×6 k-mesh, light settings) to 7 s (6×6×6 k-mesh, spin-polarised, light settings) on 4 vCPUs (AMD EPYC), summing to 17 s.", "r²SCAN relaxation (8 atoms, 7×7×7 k-mesh, 5 steps): 10 s on 4 vCPUs (AMD EPYC).", "r²SCAN relaxation (8 atoms, 9×9×9 k-mesh, 4 steps): 7 s on 16 vCPUs (AMD EPYC).", "r²SCAN single point with band energies (8 atoms, 7×7×7 k-mesh, bands at 68 k-points): 10 s on 4 vCPUs (AMD EPYC).", "Together these used 5.1 vCPU-minutes."]}}